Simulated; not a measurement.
{"formula": "EuIr4B4", "space_group": "P4_2/n", "property": "Bader charges", "method": {"name": "r²SCAN, with Bader's analysis of the density", "program": "our DFT code", "known_error": "In our tests on over 100 crystals, our DFT code's and VASP's mean charges of an element differed by 0.01 e in the median, and by about 0.3 e at most, in perchlorates, where our DFT code's match a calculation with all the electrons."}, "notes": ["A Bader charge is not an oxidation state: in a salt it's usually smaller, and in an alloy it also counts how the atoms share the space.", "Our own script averages the atoms' charges, and gives any maximum of the density on a bond between two like atoms of a non-metal or metalloid to those atoms.", "Electrons between the atoms, as in an electride, count as an atom's unless the density has a maximum there.", "The values leave out spin–orbit coupling.", "The remaining notes are on the crystal's structure and ground state.", "r²SCAN puts Eu's filled 4f levels too high, which narrows the gap of a compound of divalent Eu or closes it, and its volume can be 5% too small. It also binds trivalent Eu too weakly, by about 0.6 eV for each Eu atom beyond its usual error, in our test against measurement.", "r²SCAN can choose the wrong magnetic order in a metal."], "caution": "The crystal's structure or ground state is in some doubt; see the notes after the results.", "values": {"mean_charges_e": {"Eu": 1.5, "Ir": -0.54, "B": 0.17}, "mean_basin_volumes_Å3": {"Eu": 17.3, "Ir": 17.5, "B": 7.2}}, "structure": {"origin_choice": 2, "cell": {"a": 7.662, "c": 3.953}, "sites": [["Eu", "2a", 0.25, 0.25, 0.25], ["Ir", "8g", 0.0933, 0.6397, 0.1432], ["B", "8g", 0.0281, 0.9073, 0.143]], "relaxed_in": "r²SCAN", "starting_structure": "a measured one from the Crystallography Open Database"}, "ground_state": {"method": "r²SCAN", "program": "our DFT code", "energy_above_hull_meV_per_atom": 0, "magnetic_order": "antiferromagnetic", "kind_of_order_is_decided_in_this_method": false}, "notes_on_the_results": {"notes": ["The remaining notes are on the crystal's structure and ground state.", "The magnetic order is undecided, since the lowest states are too close to rank with confidence."]}, "run_times": {"this_property": ["Our DFT code, r²SCAN single point with Bader charges (36 atoms, 224 k-points, spin-polarised): 2.6 min on 16 vCPUs (AMD EPYC)."]}}